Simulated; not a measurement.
{"series": "Core levels after a step on hydroxylated α-Al₂O₃(0001), with 15.3 bridging OH per nm²: HfCl₄ loses one Cl after another, the first as it arrives from the gas", "what_changes": "the number of ligands already lost", "about": "These values are gathered from the members' own records, and the series may have further members that aren't given here. A pair of members is compared in the methods that have both. The methods disagree on it if two put it in opposite orders, each by more than any stated margin, and it's otherwise too close to tell if one is within that margin. Signs are counted likewise. A percentage is null where the mean size is within the margin. Agreement between methods doesn't show that they're right.", "quantities": [{"quantity": "Hf 4f7/2 binding energy from the clean face's vacuum level, in eV", "methods_and_checks": ["Plane-wave PAW DFT in VASP 6.6.1, as the difference of total energies with and without a core hole, corrected on a surface for the hole's periodic images. Each functional takes the same structure, which r²SCAN+rVV10 in our DFT code relaxed, mostly from a learned potential's proposal. Each element's binding energies are tied to one measured line, so the functionals' agreement on their size shows little, and it's their changes between members that test them. The runs have a frozen core, and on our test molecules r²SCAN's 2p shifts of Al, Si, P and S were on average 6 to 7% larger than all-electron PySCF's, by up to 0.6 eV, and some metals' were off by as large a share or more. A small shift whose initial- and final-state parts nearly cancel can be off by a larger one. A member with unlike atoms of an element gives the sort that its note names. Unless the quantity names an element, that atom can be of another element from one member to the next, as the one that binds comes first. Outside metals each face has its own zero, its vacuum level, so a change of binding energy between faces includes that of their potentials, and spectra wouldn't show it as it stands. Members can differ in their site and coverage, and their own records have the known errors."], "members": [{"member": "0", "note": "4f7/2 of Hf in Cl3Hf, bonded to 3 Cl, and to 3 O of the surface; its own record has a doubt; its sort is unchecked against measurements", "r²SCAN": 21.09, "HSE06": 21.08, "PBEsol": 20.67}, {"member": "1", "note": "4f7/2 of Hf in Cl2Hf, bonded to 2 Cl, and to 3 O of the surface; its sort is unchecked against measurements", "r²SCAN": 20.7, "HSE06": 20.68, "PBEsol": 20.32}, {"member": "2", "note": "4f7/2 of Hf in ClHf, bonded to Cl, and to 3 O of the surface; its sort is unchecked against measurements", "r²SCAN": 20.21, "HSE06": 20.19, "PBEsol": 19.89}], "agreement": {"margin": 0.1, "all methods": {"on_each_member's_sign": {"agree": 3, "disagree": 0}, "on_each_pair's_order": {"agree": 3, "disagree": 0}}, "HSE06 against r²SCAN": {"on_each_member's_sign": {"agree": 3, "disagree": 0}, "on_each_pair's_order": {"agree": 3, "disagree": 0}, "mean_difference": -0.0167, "mean_absolute_difference_as_percent_of_the_mean_size": 0.1, "mean_absolute_difference_in_changes_between_members_as_percent_of_their_mean_size": 1.1}, "PBEsol against r²SCAN": {"on_each_member's_sign": {"agree": 3, "disagree": 0}, "on_each_pair's_order": {"agree": 3, "disagree": 0}, "mean_difference": -0.373, "mean_absolute_difference_as_percent_of_the_mean_size": 1.8, "mean_absolute_difference_in_changes_between_members_as_percent_of_their_mean_size": 11.4}}}, {"quantity": "Cl 2p3/2 binding energy from the clean face's vacuum level, in eV", "methods_and_checks": ["Plane-wave PAW DFT in VASP 6.6.1, as the difference of total energies with and without a core hole, corrected on a surface for the hole's periodic images. Each functional takes the same structure, which r²SCAN+rVV10 in our DFT code relaxed, mostly from a learned potential's proposal. Each element's binding energies are tied to one measured line, so the functionals' agreement on their size shows little, and it's their changes between members that test them. The runs have a frozen core, and on our test molecules r²SCAN's 2p shifts of Al, Si, P and S were on average 6 to 7% larger than all-electron PySCF's, by up to 0.6 eV, and some metals' were off by as large a share or more. A small shift whose initial- and final-state parts nearly cancel can be off by a larger one. A member with unlike atoms of an element gives the sort that its note names. Unless the quantity names an element, that atom can be of another element from one member to the next, as the one that binds comes first. Outside metals each face has its own zero, its vacuum level, so a change of binding energy between faces includes that of their potentials, and spectra wouldn't show it as it stands. Members can differ in their site and coverage, and their own records have the known errors."], "members": [{"member": "0", "note": "2p3/2 of Cl in Cl3Hf, bonded to Hf; the mean of 1 at 202.45 and 2 at 202.87 in r²SCAN; its own record has a doubt; its sort is unchecked against measurements", "r²SCAN": 202.73, "HSE06": 202.72, "PBEsol": 202.76}, {"member": "1", "note": "2p3/2 of Cl in Cl2Hf, bonded to Hf; its sort is unchecked against measurements", "r²SCAN": 202.67, "HSE06": 202.67, "PBEsol": 202.7}, {"member": "2", "note": "2p3/2 of Cl in ClHf, bonded to Hf; its sort is unchecked against measurements", "r²SCAN": 203.06, "HSE06": 203.1, "PBEsol": 203.04}], "agreement": {"margin": 0.1, "all methods": {"on_each_member's_sign": {"agree": 3, "disagree": 0}, "on_each_pair's_order": {"agree": 2, "disagree": 0, "too_close_to_tell": 1}}, "HSE06 against r²SCAN": {"on_each_member's_sign": {"agree": 3, "disagree": 0}, "on_each_pair's_order": {"agree": 2, "disagree": 0, "too_close_to_tell": 1}, "mean_difference": 0.01, "mean_absolute_difference_as_percent_of_the_mean_size": 0.0, "mean_absolute_difference_in_changes_between_members_as_percent_of_their_mean_size": 12.8}, "PBEsol against r²SCAN": {"on_each_member's_sign": {"agree": 3, "disagree": 0}, "on_each_pair's_order": {"agree": 2, "disagree": 0, "too_close_to_tell": 1}, "mean_difference": 0.0133, "mean_absolute_difference_as_percent_of_the_mean_size": 0.0, "mean_absolute_difference_in_changes_between_members_as_percent_of_their_mean_size": 12.8}}}, {"quantity": "shift from the substrate's own line, of a surface atom that the species has changed, in eV", "methods_and_checks": ["Plane-wave PAW DFT in VASP 6.6.1, as the difference of total energies with and without a core hole, corrected on a surface for the hole's periodic images. Each functional takes the same structure, which r²SCAN+rVV10 in our DFT code relaxed, mostly from a learned potential's proposal. Each element's binding energies are tied to one measured line, so the functionals' agreement on their size shows little, and it's their changes between members that test them. The runs have a frozen core, and on our test molecules r²SCAN's 2p shifts of Al, Si, P and S were on average 6 to 7% larger than all-electron PySCF's, by up to 0.6 eV, and some metals' were off by as large a share or more. A small shift whose initial- and final-state parts nearly cancel can be off by a larger one. A member with unlike atoms of an element gives the sort that its note names. Unless the quantity names an element, that atom can be of another element from one member to the next, as the one that binds comes first. Outside metals each face has its own zero, its vacuum level, so a change of binding energy between faces includes that of their potentials, and spectra wouldn't show it as it stands. Members can differ in their site and coverage, and their own records have the known errors."], "members": [{"member": "0", "note": "1s of surface O bonded to 2 Al, and to Hf of the species; its own record has a doubt; its sort is unchecked against measurements", "r²SCAN": -0.11, "HSE06": -0.09, "PBEsol": -0.1}, {"member": "1", "note": "1s of surface O bonded to 2 Al, and to Hf of the species; the mean of 1 at 0.01 and 1 at 0.35 in r²SCAN; its sort is unchecked against measurements", "r²SCAN": 0.18, "HSE06": 0.2, "PBEsol": 0.19}, {"member": "2", "note": "1s of surface O bonded to 2 Al, and to Hf of the species; its sort is unchecked against measurements", "r²SCAN": 0.14, "HSE06": 0.18, "PBEsol": 0.16}], "agreement": {"margin": 0.1, "all methods": {"on_each_member's_sign": {"agree": 2, "disagree": 0, "too_close_to_tell": 1}, "on_each_pair's_order": {"agree": 2, "disagree": 0, "too_close_to_tell": 1}}, "HSE06 against r²SCAN": {"on_each_member's_sign": {"agree": 2, "disagree": 0, "too_close_to_tell": 1}, "on_each_pair's_order": {"agree": 2, "disagree": 0, "too_close_to_tell": 1}, "mean_difference": 0.0267, "mean_absolute_difference_as_percent_of_the_mean_size": 18.6, "mean_absolute_difference_in_changes_between_members_as_percent_of_their_mean_size": 6.9}, "PBEsol against r²SCAN": {"on_each_member's_sign": {"agree": 2, "disagree": 0, "too_close_to_tell": 1}, "on_each_pair's_order": {"agree": 2, "disagree": 0, "too_close_to_tell": 1}, "mean_difference": 0.0133, "mean_absolute_difference_as_percent_of_the_mean_size": 9.3, "mean_absolute_difference_in_changes_between_members_as_percent_of_their_mean_size": 3.4}}}]}